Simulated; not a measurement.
{"formula": "HCl", "space_group": "Cmc2_1", "property": "effective masses", "method": {"name": "r²SCAN+rVV10 without spin–orbit coupling or phonons, as the bare bands' conductivity masses, averaged over each edge's carriers at 300 K", "program": "The DFT code and BoltzTraP2 26.3.1", "known_error": "We have no test on crystals of molecules, whose masses depend strongly on the functional, and whose real carriers often hop as small polarons."}, "notes": ["A carrier's mass is the harmonic mean over directions.", "The distance to the next band is the least at one k-point, among the states within 0.1 eV of the edge.", "The remaining notes are on the crystal's structure and ground state.", "In a crystal of molecules, the gap in r²SCAN+rVV10 was typically 35 to 45% narrower than by G₀W₀ in our tests."], "structure": {"cell": {"a": 5.741, "b": 4.899, "c": 5.121}, "sites": [["H", "4a", 0, 0.0632, 0], ["Cl", "4a", 0, 0.2482, 0.1835]], "relaxed_in": "r²SCAN+rVV10", "starting_structure": "a measured one from the Crystallography Open Database"}, "values": {"electron_mass_mₑ": 0.48, "electron_masses_by_direction_mₑ": {"along c": 0.41, "along b": 0.44, "along a": 0.61}, "electron_density_of_states_mass_mₑ": 0.47, "effective_density_of_conduction_states_at_300_K_per_cm3": 8.1e+18, "conduction_bottom_at": "Γ", "distance_to_the_next_conduction_band_eV": 1.2, "hole_mass_mₑ": 1.9, "hole_masses_by_direction_mₑ": {"along a": 0.86, "along b": 4.2, "along c": 5.3}, "hole_density_of_states_mass_mₑ": 2.5, "effective_density_of_valence_states_at_300_K_per_cm3": 1e+20, "valence_top_at": "Γ", "distance_to_the_next_valence_band_eV": 0.28}, "ground_state": {"method": "r²SCAN+rVV10", "program": "dft", "energy_above_hull_meV_per_atom": 0, "magnetic_order": "none"}, "notes_on_the_results": {"notes": ["The remaining notes are on the crystal's structure and ground state.", "Its volume ends 9% smaller than in the measured structure from which it began. The calculation leaves out thermal and zero-point expansion."]}, "run_times": {"this_property": ["r²SCAN+rVV10 single point with band energies, 5 runs (4 atoms, 128 k-points): from 8 s (bands at 182 k-points) to 10 s (bands at 320 k-points) on 4 vCPUs (AMD EPYC), summing to 45 s.", "BoltzTraP2, band interpolation and Boltzmann transport (4 atoms, 4 bands, 591 irreducible k-points): 13 s on 4 vCPUs (AMD EPYC).", "Together these used 3.9 vCPU-minutes."]}}